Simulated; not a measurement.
{"formula": "SrFe2As2", "space_group": "I4/mmm", "property": "relaxed structure and ground state", "method": {"name": "PBEsol", "program": "dft", "in_general": "The crystal is relaxed with density functional theory in a plane-wave PAW code, using PBEsol, a GGA functional, with spin. DFT starts from a learned potential's guess (PET-MAD or PET-OMat) where that lies near the starting structure, and from the starting structure too where the guess goes far. A few collinear magnetic orders are tried wherever a moment survives, and the relaxation keeps the starting symmetry unless such an order lowers it. All this is at 0 K, for perfectly ordered crystals, without zero-point energy, spin–orbit coupling, a Hubbard U or long-range dispersion forces."}, "values": {"volume_Å3_per_atom": 17.34, "density_g_per_cm3": 6.69, "formation_energy_eV_per_atom": -0.583, "band_gap_eV": 0.0, "magnetic_order": "none"}, "structure": {"cell": {"a": 3.92, "c": 11.281}, "sites": [["Sr", "2a", 0, 0, 0], ["Fe", "4d", 0, 0.5, 0.25], ["As", "4e", 0, 0, 0.354]], "relaxed_in": "PBEsol", "starting_structure": "a measured one from the Crystallography Open Database", "before_relaxation": {"space_group": "I4/mmm", "cell": {"a": 3.924, "c": 12.364}, "sites": [["Sr", "2a", 0, 0, 0], ["Fe", "4d", 0, 0.5, 0.25], ["As", "4e", 0, 0, 0.36]]}}, "measured": ["Measured at 297 K: a = 3.924 Å and c = 12.364 Å (Journal of Physics: Condensed Matter 20, 452201_1, 2008; COD 9016374). The relaxed volume is 8.9% smaller. In the measured cell, the relaxed fractional coordinates put every atom within 0.08 Å of its measured place. One Sr atom's 8 nearest Fe in the measured crystal lie at a mean of 3.66 Å, and in the relaxed one the same atoms lie at a mean of 3.43 Å. Either the calculation or the measurement may be at fault, since published coordinates are often much less sure than the cell."], "notes_on_the_results": {"notes": ["Relaxed SrFe₂As₂: space group I4/mmm, 5 atoms in the primitive cell, 17.34 Å³ per atom, 6.69 g/cm³", "Neighbours: Sr has 8 As at 3.22 Å [SrAs₈ cube; 2 more As at 3.99 Å]. Fe has 4 As at 2.28 Å and 4 Fe at 2.77 Å [FeAs₄ tetrahedron, angles 105 to 118°]. As has 4 Fe at 2.28 Å and 4 Sr at 3.22 Å. The shortest Sr–Fe distance is 3.43 Å and Sr–Sr 3.92 Å.", "Formation energy: −0.583 eV per atom, from fcc Sr (space group Fm-3m), hcp Fe (space group P6_3/mmc, antiferromagnetic in PBEsol, unlike the real metal; PBEsol puts this form 37 meV per atom lower than bcc Fe) and grey As (space group R-3m).", "Magnetism: no moments. No lower state came from starting with parallel or opposed spins.", "Band gap (PBEsol): none, so it is a metal. The density of states at the Fermi level, averaged over about 0.1 eV, is 0.52 per eV per atom."]}, "run_times": {"this_calculation": ["PBEsol single point, 26 runs: from 3 s (5 atoms, 400 k-points, light settings) to 13 s (10 atoms, 288 k-points, spin-polarised, light settings) on 4 vCPUs (AMD EPYC), summing to 2.6 min.", "PBEsol single point (20 atoms, 128 k-points, spin-polarised, light settings): 14 s on 16 vCPUs (AMD EPYC).", "PBEsol relaxation, 3 runs (5 atoms, 400 k-points): from 9 s (6 steps) to 28 s (spin-polarised, 7 steps) on 4 vCPUs (AMD EPYC), summing to 54 s.", "PBEsol relaxation, 5 runs (10 atoms): from 13 s (200 k-points, spin-polarised, 12 steps) to 19 s (200 k-points, spin-polarised, 13 steps) on 16 vCPUs (AMD EPYC), summing to 79 s.", "PBEsol single point with band energies (5 atoms, 512 k-points, bands at 210 k-points): 7 s on 4 vCPUs (AMD EPYC).", "Together these used 39 vCPU-minutes."]}}